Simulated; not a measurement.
{"formula": "Li3Au", "space_group": "Fm-3m", "property": "surface energy and work function", "of": {"face": "(1 1 0)", "termination": "Li3Au, with Li3Au at 2.21 Å beneath it as cut"}, "method": {"name": "r²SCAN on a slab", "program": "dft", "known_error": "In our r²SCAN tests, work functions were 0.2 eV too low on average and up to 0.7 (37 faces of 16 crystals), and five elements' mean surface energies within 21% of measurement; compounds' are untested."}, "notes": ["The surface stress is rough: in our test on one face of a metal, it went from 0.8 to 1.9 N/m with the mesh and the thickness.", "The cut breaks 28.9 Li–Au (2.71 to 3.13 Å) and 28.9 Li–Li (2.71 to 3.13 Å) bonds per nm², for the two new faces together.", "The slab is bare and stoichiometric. A learned potential (PET-OMat) chose its cut and starting positions, from which r²SCAN relaxed it. A reconstruction may have been missed, and no other thickness was tried.", "The values leave out spin–orbit coupling."], "structure": {"cell": {"a": 6.257}, "sites": [["Li", "4a", 0, 0, 0], ["Li", "8c", 0.25, 0.25, 0.25], ["Au", "4b", 0.5, 0.5, 0.5]], "relaxed_in": "r²SCAN", "starting_structure": "a measured one from the Crystallography Open Database", "slab": {"atoms": 28, "thickness_A": 15.5, "surface_cell": {"a": 4.42, "b": 6.26, "gamma": 90.0}}}, "values": {"surface_energy_J_per_m2": 0.67, "work_function_eV": 3.15, "tensile_surface_stress_averaged_over_directions_N_per_m": 0.1, "outer_atoms_move_out_from_slab_middle_A": {"Li": {"least": -0.25, "greatest": 0.22}, "Au": -0.27}}, "ground_state": {"method": "r²SCAN", "program": "dft", "energy_above_hull_meV_per_atom": 0, "magnetic_order": "none"}, "run_times": {"this_property": ["The learned potential PET-OMat, first guess at the structure, which DFT may not use (4 atoms): 11 s on 4 vCPUs (AMD EPYC).", "The learned potential PET-OMat, screening and relaxations of candidate slabs, 3 runs (at most 112 atoms): from 34 s (1 face) to 2.2 min (8 faces) on 16 vCPUs, summing to 3.5 min.", "r²SCAN relaxation in a fixed cell, 5 runs (cell with vacuum): from 11 s (16 atoms, 81 k-points, 4 steps) to 30 s (40 atoms, 45 k-points, 4 steps) on 16 vCPUs (AMD EPYC), summing to 1.8 min.", "r²SCAN single point, 6 runs: from 14 s (20 atoms, 169 k-points, cell with vacuum) to 39 s (40 atoms, 91 k-points, cell with vacuum) on 16 vCPUs, summing to 2.6 min.", "r²SCAN single point, 4 runs: from 25 s (4 atoms, 3,042 k-points) to 45 s (4 atoms, 3,510 k-points) on 4 vCPUs (AMD EPYC), summing to 2.1 min.", "Together these used 2.3 vCPU-hours.", "These runs were for 5 cuts of its faces together."]}}